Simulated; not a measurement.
{"formula": "Ag4In5", "space_group": "C2/m", "property": "Bader charges", "method": {"name": "r²SCAN, with Bader's analysis of the density", "program": "our DFT code", "known_error": "In our tests on over 100 crystals, our DFT code's and VASP's mean charges of an element differed by 0.01 e in the median, and by about 0.3 e at most, in perchlorates, where our DFT code's match a calculation with all the electrons."}, "notes": ["Sites are numbered by element in the order of the structure's list, and are given only where an element's atoms differ by 0.05 e or more.", "A Bader charge is not an oxidation state: in a salt it's usually smaller, and in an alloy it also counts how the atoms share the space.", "Our own script averages the atoms' charges, and gives any maximum of the density on a bond between two like atoms of a non-metal or metalloid to those atoms.", "Electrons between the atoms, as in an electride, count as an atom's unless the density has a maximum there."], "values": {"mean_charges_e": {"Ag": -0.33, "In": 0.27}, "charges_of_unlike_sites_e": {"In1": 0.21, "In2": 0.3, "In3": 0.26}, "mean_basin_volumes_Å3": {"Ag": 20.9, "In": 23.0}}, "structure": {"cell": {"a": 10.667, "b": 3.316, "c": 11.874, "beta": 108.89}, "sites": [["Ag", "4i", 0.3862, 0, 0.3952], ["Ag", "4i", 0.4618, 0, 0.1845], ["In", "2a", 0, 0, 0], ["In", "4i", 0.1211, 0, 0.3955], ["In", "4i", 0.2615, 0, 0.8186]], "relaxed_in": "r²SCAN", "starting_structure": "a calculated one from the Alexandria database"}, "ground_state": {"method": "r²SCAN", "program": "our DFT code", "energy_above_hull_meV_per_atom": 74, "magnetic_order": "none"}, "run_times": {"this_property": ["Our DFT code, r²SCAN single point with Bader charges (9 atoms, 480 k-points): 15 s on 16 vCPUs (AMD EPYC)."]}}